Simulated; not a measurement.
{"step": "SiHI2* → SiHI* + I*", "face": "CoSi₂(111)", "about": "Part of a network of reactions for the thermal atomic layer deposition of CoSi2 on itself. The slab was cut from the crystal at rev-vdW-DF2's lattice (a = 5.349 Å), and is 10.7 Å thick, with its lowest 50% of atoms held and Si outermost. In rev-vdW-DF2 it had the lowest surface energy of 18 endings of 9 low-index faces that aren't polar, each in its smallest cell, at chemical potentials midway between those of the film's equilibria with its two neighbouring solids. In rev-vdW-DF2's tests of this slab with Cl, CO and an adatom, a finer k-mesh than the energies' moved an energy of adsorption by up to 0.02 eV (1.6%), a wider cell (where the site was the same) by 0.01 eV (1.2%), and more held layers by 0.09 eV (7.5%), where the percentages are of those energies' mean size.", "method": "Plane-wave PAW DFT in our DFT code. rev-vdW-DF2 made the structures and vibrations, from starts that learned potentials proposed, and r²SCAN+rVV10, optB88-vdW and RPBE are single points on those structures. optB88-vdW is close kin to rev-vdW-DF2, so their agreement shows little, and RPBE has no dispersion, so it binds large fragments too weakly. A star marks what is adsorbed. Each fragment is alone in its cell on a clean face, where a film that grows is crowded and rough. Energies are electronic, with no zero-point energy unless they say so. The slab is Co36Si72, with its lowest 54 atoms held, in a cell of 1.12 nm² by 27.5 Å, with a dipole correction. Its k-mesh is 2×2 shifted for structures and 3×3 shifted for energies, which are extrapolated from a Gaussian smearing of 0.2 eV. Each energy had a search for lower electronic states. rev-vdW-DF2's also tested for a magnet, and the other methods have spin only where it found one. Wavenumbers are with the slab held still, so by the reduced mass the stretch of a bond to one of its atoms is too low, by up to about half where that atom is much the lighter. Reactants and products are each at their lowest found, and apart, from runs that aren't among those timed here. Atoms count as bonded within 1.22 times the sum of their covalent radii plus 0.1 Å, and hollows of different stacking aren't told apart.", "search": "The learned potential PET-MAD began 18 scans and 40 guesses with the bonds half made, and refined the lowest, which it also tried at 24 other places. Another learned potential climbed from 32 copies of the lowest tops. DFT tried 3 of the lowest paths, and a lower one may exist. Moves between sites and conformers are taken to be faster than the step. One calculator jumped between all these structures, which is the likely cause of any warning on its trajectory's energy.", "known_errors": ["Against 15 barriers of small molecules on Ru, Rh, Ir and NiAl, derived from measurements (three are those of functionals that match molecular beams, one of them RPBE), the mean absolute error was 0.41 eV (46% of the mean size) in rev-vdW-DF2, 0.50 (55%) in r²SCAN+rVV10, 0.35 (39%) in optB88-vdW and 0.16 (18%) in RPBE. On average rev-vdW-DF2 put the 7 from the gas 0.56 eV (77%) too low, the 5 splittings on the surface 0.29 eV (31%) too low and the 3 recombinations 0.28 eV (22%) too high. In rev-vdW-DF2, 29 differences between them of over 0.2 eV (0.87 on average) were 58% off, and 86% had the right sign. So rev-vdW-DF2 missed our pass mark (0.2 eV and 25%, with differences under 50% off and 85% right in sign). RPBE met it. Trends between faces are barely tested. No measured case had a halogen, a precursor or a large ligand, or was on Mo or a silicide.", "A random 162 steps were searched again on PET-MAD alone, about three times as hard and from another seed. In rev-vdW-DF2 its top was over 0.1 eV lower (about 14% of a typical barrier) in 24, and that much higher in 11. Only 10 of the lower ones were converged saddles that lead to the products, and those were at most 0.5 eV lower.", "As a test of the program alone, VASP made r²SCAN+rVV10 single points on the same structures for 1099 steps of smaller fragments without spin. Its barriers differed from our DFT code's by a mean 0.004 eV (0.6% of their mean size), and by at most 0.03."], "outcome": "The top is a saddle that was converged on DFT's forces, with a negative curvature along its mode. DFT relaxations from its two sides gave the structures before and after it. Those could stop at 0.05 eV/Å, so either may be a shelf and no true minimum.", "top_above_the_reactants_eV": {"rev-vdW-DF2": 0.01, "r²SCAN+rVV10": -0.1, "optB88-vdW": 0.06, "RPBE": 0.05, "range": "0.16 eV, of values near zero (0.16 eV without RPBE)"}, "reaction_energy_eV": {"rev-vdW-DF2": -0.44, "r²SCAN+rVV10": -0.64, "optB88-vdW": -0.36, "RPBE": -0.44, "range": "0.28 eV, 60% of their mean size (0.28 eV without RPBE)", "signs": "agree"}, "rates": {"about": "By transition-state theory, at kT/h over the highest in free energy of the top and the two sides, with no tunnelling, diffusion or count of equivalent paths. Where two fragments meet, a constant is per site, and is to be multiplied by both coverages. The adsorbate's atoms vibrate harmonically on a rigid slab, with imaginary modes and those under 50 cm⁻¹ raised to that, which understates the entropy of what is loosely bound.", "°C": [200, 300, 400], "forward": {"rev-vdW-DF2_zero_point_change_to_the_top_eV": -0.01, "rev-vdW-DF2_prefactor_over_the_top_at_300_°C_per_s": "2.2e+12", "log10_rate_constant_per_s": {"rev-vdW-DF2": [12.3, 12.3, 12.3], "r²SCAN+rVV10": [13.0, 13.1, 13.1], "optB88-vdW": [11.8, 11.9, 12.0], "RPBE": [11.9, 12.0, 12.1], "range": [1.2, 1.2, 1.1], "range_without_RPBE": [1.2, 1.2, 1.1]}}, "backward": {"rev-vdW-DF2_zero_point_change_to_the_top_eV": 0.01, "rev-vdW-DF2_prefactor_over_the_top_at_300_°C_per_s": "1.5e+12", "log10_rate_constant_per_s": {"rev-vdW-DF2": [7.3, 8.1, 8.7], "r²SCAN+rVV10": [5.9, 7.2, 8.1], "optB88-vdW": [7.6, 8.4, 9.0], "RPBE": [7.0, 7.9, 8.5], "range": [1.7, 1.2, 0.9], "range_without_RPBE": [1.7, 1.2, 0.9]}}}, "in_rev-vdW-DF2": {"apart": {"SiHI2*": "Si to 1 Co and 2 Si", "I*": "I to 1 Co and 1 Si", "SiHI*": "Si to 1 Co and 2 Si"}, "along_the_path": {"before": {"eV_against_the_top_on_the_structures_mesh": -0.02, "parting_I1–Si2_Å": 2.62, "bonded": "I to 1 Si; Si to 1 Co and 2 Si"}, "top": {"eV_against_the_top_on_the_structures_mesh": 0.0, "parting_I1–Si2_Å": 2.77, "bonded": "I to 1 Si; Si to 1 Co and 2 Si"}, "after": {"eV_against_the_top_on_the_structures_mesh": -0.43, "parting_I1–Si2_Å": 3.81, "bonded": "I to 1 Co and 1 Si; Si to 1 Co and 2 Si"}}, "at_the_top": {"bonds_to_the_slab_Å": {"I1–Si(s)": [2.82], "Si2–Co(s)": [2.22], "Si2–Si(s)": [2.73, 2.75]}, "own_bonds_Å": {"I1–Si2": 2.77, "Si2–H3": 1.5, "Si2–I4": 2.5}, "bader_charge_e": -0.04, "bader_charges_e": {"I1": -0.31, "Si2": 1.33, "H3": -0.61, "I4": -0.45}, "work_function_eV": {"clean": 5.15, "with_it": 5.02}, "d_band_centre_of_the_bonded_atoms_when_clean_eV": -1.26, "largest_move_of_a_slab_atom_Å": 0.19, "wavenumbers_cm-1": "26i 17 26 46 70 88 170 250 363 632 689 2109", "structure_Å": "I1 0.00 0.00 2.53; Si2 2.65 0.00 1.71; H3 2.87 -1.30 2.42; I4 3.64 1.70 3.25; Si(s) 0.75 -0.85 -0.06; Co(s) 2.67 0.29 -0.49; Si(s) 4.64 -0.82 0.00"}}, "notes": ["In r²SCAN+rVV10 the top lies below the reactants or the products, so the barrier is only the rise to the higher of those."], "run_times": ["a search for a fragment's poses with the learned potential PET-MAD (112 atoms): 937 s on 16 vCPUs (AMD EPYC).", "a search for a step's saddles with the learned potential PET-MAD (112 atoms): 1,157 s on 16 vCPUs (AMD EPYC).", "rev-vdW-DF2 search for a saddle and its ends in our DFT code, with the learned potential PET-MAD choosing the steps, 2 runs (112 atoms): 406 to 947 s each on 16 vCPUs (AMD EPYC).", "rev-vdW-DF2 relaxation of a slab in our DFT code (108 atoms): 32 s on 16 vCPUs (AMD EPYC).", "rev-vdW-DF2 single point on a slab in our DFT code, with a search for lower electronic states, 3 runs (108 to 112 atoms): 19 to 500 s each on 16 vCPUs (AMD EPYC).", "r²SCAN+rVV10 single point on a slab in our DFT code, with a search for lower electronic states, 2 runs (108 to 112 atoms): 115 to 229 s each on 16 vCPUs (AMD EPYC).", "optB88-vdW single point on a slab in our DFT code, with a search for lower electronic states, 2 runs (108 to 112 atoms): 45 to 65 s each on 16 vCPUs (AMD EPYC).", "RPBE single point on a slab in our DFT code, with a search for lower electronic states, 2 runs (108 to 112 atoms): 34 to 55 s each on 16 vCPUs (AMD EPYC).", "searches for saddles and their ends with a learned potential, and not DFT (112 atoms): 13 s on one shared H100.", "rev-vdW-DF2 force constants of an adsorbate by finite differences in our DFT code (112 atoms): 560 s on 16 vCPUs (AMD EPYC)."]}